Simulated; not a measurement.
{"formula": "Sn2AsP", "space_group": "R3m", "property": "spin–orbit splittings at the band edges", "method": {"name": "r²SCAN with spin–orbit coupling", "program": "dft", "known_error": "In our tests on 11 semiconductors with no atom heavier than tellurium, r²SCAN's split-off energies were typically 5% under the measured ones (in Carrier and Wei, arXiv:cond-mat/0403409), while its gaps are usually too narrow, and its spin splittings have had only one test against measurement (Sakano et al., arXiv:1205.3005)."}, "notes": ["The bands, and so the gap, were made self-consistent with spin–orbit coupling, with no atom moved.", "Coordinates of k are in the reciprocal axes of the conventional cell."], "caution": "The crystal's structure or ground state is in some doubt; see the notes after the results.", "values": {"r²SCAN_gap_without_the_coupling_eV": 0.7, "r²SCAN_gap_with_the_coupling_eV": 0.68, "valence_top_at": "zone-boundary point k = (0, 0, 1.5)", "conduction_bottom_at": "zone-boundary point k = (0, 0.5, 1)", "valence_spin_splitting_meV": 0, "valence_spin_splitting_coefficient_α_eV_Å": "under 0.05", "conduction_spin_splitting_meV": 0, "conduction_spin_splitting_coefficient_α_eV_Å": 0.08}, "structure": {"cell": {"a": 4, "c": 27.338}, "sites": [["Sn", "3a", 0, 0, 0], ["Sn", "3a", 0, 0, 0.4716], ["As", "3a", 0, 0, 0.6219], ["P", "3a", 0, 0, 0.0917]], "relaxed_in": "r²SCAN+rVV10", "starting_structure": "a calculated one from the Alexandria database"}, "ground_state": {"method": "r²SCAN+rVV10", "program": "dft", "energy_above_hull_meV_per_atom": 96, "magnetic_order": "none"}, "notes_on_the_results": {"notes": ["Without the coupling, neither edge is a threefold level that lies clear of the other bands, so no split-off energy is given.", "Spins at the valence edge: the band's two branches lie within 1 meV of each other. Near the zone-boundary point k = (0, 0, 1.5) they have no splitting that is linear in k, or one with a coefficient under 0.05 eV Å.", "Spins at the conduction edge: the band's two branches lie within 1 meV of each other. Near the zone-boundary point k = (0, 0.5, 1) they part by 2αk, with a linear coefficient α of 0.08 eV Å roughly along [1 2 0], under 0.05 along [1 0 0], and next to nothing at right angles to both. The spins mix Rashba's pattern with Dresselhaus's. Their component along any one axis makes up at most 73% of their squared length, with each direction of k weighted by its splitting squared. The points that are equivalent to it, or nearly, have other axes, and over them all the share is 41%. Rashba's pattern makes up 55% of the spins' squared length, with the same weights.", "The remaining notes are on the crystal's structure and ground state.", "At its size, the gap in r²SCAN+rVV10 is typically 20 to 40% too narrow, by our tests, and can be under half the real one."]}, "run_times": {"this_property": ["r²SCAN single point, 2 runs (4 atoms): 5 s (100 k-points) and 10 s (392 k-points) on 4 vCPUs (Intel Xeon).", "r²SCAN single point with band energies, 2 runs (4 atoms, 242 k-points): 11 s (bands at 104 k-points) and 12 s (bands at 20 k-points) on 4 vCPUs (Intel Xeon).", "r²SCAN+SOC single point with band energies (4 atoms, 121 k-points, with a search for the band edges over many further k-points): 14 s on 16 vCPUs (Intel Xeon).", "Together these used 6.3 vCPU-minutes."]}}